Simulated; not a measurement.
{"formula": "Rh2CuZn3", "space_group": "Cmmm", "property": "Bader charges", "method": {"name": "r²SCAN, with Bader's analysis of the density", "program": "our DFT code", "known_error": "In our tests on over 100 crystals, our DFT code's and VASP's mean charges of an element differed by 0.01 e in the median, and by about 0.3 e at most, in perchlorates, where our DFT code's match a calculation with all the electrons."}, "notes": ["Sites are numbered by element in the order of the structure's list, and are given only where an element's atoms differ by 0.05 e or more.", "A Bader charge is not an oxidation state: in a salt it's usually smaller, and in an alloy it also counts how the atoms share the space.", "Our own script averages the atoms' charges, and gives any maximum of the density on a bond between two like atoms of a non-metal or metalloid to those atoms.", "Electrons between the atoms, as in an electride, count as an atom's unless the density has a maximum there."], "values": {"mean_charges_e": {"Rh": -0.57, "Cu": -0.01, "Zn": 0.38}, "charges_of_unlike_sites_e": {"Zn1": 0.35, "Zn2": 0.4}, "mean_basin_volumes_Å3": {"Rh": 16.5, "Cu": 12.4, "Zn": 11.0}}, "structure": {"cell": {"a": 4.093, "b": 12.336, "c": 3.104}, "sites": [["Rh", "4i", 0, 0.3398, 0], ["Cu", "2a", 0, 0, 0], ["Zn", "2c", 0.5, 0, 0.5], ["Zn", "4j", 0, 0.169, 0.5]], "relaxed_in": "r²SCAN", "starting_structure": "a calculated one from the Alexandria database"}, "ground_state": {"method": "r²SCAN", "program": "our DFT code", "energy_above_hull_meV_per_atom": 0, "magnetic_order": "none"}, "run_times": {"this_property": ["Our DFT code, r²SCAN single point with Bader charges (6 atoms, 1,080 k-points): 20 s on 4 vCPUs (AMD EPYC)."]}}